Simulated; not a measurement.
{"formula": "PtIn5", "space_group": "P2_1/m", "property": "orbital make-up of the electronic states", "method": {"name": "r²SCAN, with Löwdin's projections of the states", "program": "our DFT code", "known_error": "In our tests on 61 crystals, our DFT code and VASP agreed within 0.05 eV on a centre and 1 point on a share nine times in ten, but another choice of orbitals often changes a share by 10 to 60% of itself, and typically moves a centre by 0.1 eV, or by 0.3 for an early metal's d and 0.7 for a metal's p."}, "notes": ["Our DFT code projects the states on free atoms' orbitals, made orthogonal by Löwdin's method, and our own script averages over energy, so counts and shares are approximate.", "A shell's centre is the mean energy of the middle 80% of its filled states, over all its element's atoms, and its marks are the means around their 10% and 90% points. Its count includes its share of the bonds, so a formally empty shell has one too.", "Energies are from the Fermi level, and states are counted down to −12 eV, or −17 for In 5s and In 5p. A shell may have gaps between its marks, so its centre is a mean and needn't be a level. Weight in a distant band can pull a mark far out, and the centre too.", "Densities of states are of both spins, and are converged to about 5%, except beside narrow peaks and in dips. Those at the Fermi level are averaged over about 0.1 eV, so beside a steep edge they take in its tail.", "The rest of the states lies in shells that aren't named, such as most elements' outer s, or in no orbital, as between the atoms. Most metals' empty p shells aren't projected on, so their neighbours' counts and shares take in part of that weight.", "These states are calculated without spin–orbit coupling, which would split In 5p and Pt 5d."], "caution": "The crystal's structure or ground state is in some doubt; see the notes after the results.", "values": {"filled_shells": {"Pt 5d": {"electrons_per_atom": 9.0, "centre_eV": -3.61, "lower_mark_eV": -5.1, "upper_mark_eV": -2.1}, "In 5s": {"electrons_per_atom": 1.2, "centre_eV": -5.26, "lower_mark_eV": -8.8, "upper_mark_eV": -1.2}, "In 5p": {"electrons_per_atom": 1.9, "centre_eV": -3.65, "lower_mark_eV": -8.0, "upper_mark_eV": -0.6}}, "states_at_the_fermi_level_per_eV_per_atom": 0.39, "mean_states_per_eV_per_atom_in_ranges_from_the_fermi_level": {"−1.5 to 0 eV": 0.4, "−0.3 to 0 eV": 0.39, "0 to 0.3 eV": 0.37, "0 to 1.5 eV": 0.39}, "shares_at_the_fermi_level_percent": {"In 5p": 63, "In 5s": 24, "Pt 5d": 8, "the rest": 5}, "states_at_the_fermi_level_per_eV_per_atom_of_its_element": {"Pt 5d": 0.2, "In 5s": 0.11, "In 5p": 0.29}}, "structure": {"cell": {"a": 4.218, "b": 8.474, "c": 7.925, "beta": 94.98}, "sites": [["Pt", "2e", 0.268, 0.25, 0.5045], ["In", "2a", 0, 0, 0], ["In", "2e", 0.4023, 0.25, 0.8678], ["In", "2e", 0.7204, 0.25, 0.2587], ["In", "4f", 0.2137, 0.5541, 0.3681]], "relaxed_in": "r²SCAN", "starting_structure": "a calculated one from the Alexandria database"}, "ground_state": {"method": "r²SCAN", "program": "our DFT code", "energy_above_hull_meV_per_atom": 55, "magnetic_order": "none"}, "notes_on_the_results": {"notes": ["Within 1.5 eV of the Fermi level the density of states, per eV and atom and averaged over about 0.1 eV, is highest (0.45) at the lower end of that range. Within 1.5 eV of the Fermi level it is lowest (0.35) at +0.35 eV.", "The remaining notes are on the crystal's structure and ground state.", "Another structure of this formula, one from Alexandria in space group I4/mcm, lies 16 meV per atom below the crystal."]}, "run_times": {"this_property": ["Our DFT code, r²SCAN single point with density of states (12 atoms, 225 k-points, 1,152-point k-mesh for the density of states): 1.7 min on 16 vCPUs (Intel Xeon)."]}}